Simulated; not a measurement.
{"formula": "Y2RuZn", "space_group": "P4/mmm", "property": "electric field gradients and quadrupole couplings", "method": {"name": "r²SCAN", "program": "dft", "known_error": "In our tests on 74 crystals, 83 quadrupole couplings of various elements lay typically 10% from the measured ones, and within 25% four times in five, though small ones can be far off."}, "notes": ["The gradients are for atoms at rest. Vzz is the tensor's principal value of largest size. A coupling is the size of eQVzz/h, for the isotope's tabulated quadrupole moment Q (Stone, IAEA, INDC(NDS)-0833, 2021)."], "caution": "Some of these results are doubtful; see the notes after them.", "values": {"sites": {"Y": {"Vzz_1e21_V_per_m2": 0.29, "asymmetry": 0.0}, "Ru": {"Vzz_1e21_V_per_m2": 3.55, "asymmetry": 0.0, "isotope": "101Ru", "quadrupole_coupling_size_MHz": 39.5, "highest_NQR_line_MHz": 11.9}, "Zn": {"Vzz_1e21_V_per_m2": 0.67, "asymmetry": 0.0, "Vzz_axis": "along c", "isotope": "67Zn", "quadrupole_coupling_size_MHz": 1.97, "highest_NQR_line_MHz": 0.59}}}, "structure": {"cell": {"a": 3.468, "c": 7.038}, "sites": [["Y", "2g", 0, 0, 0.233], ["Ru", "1c", 0.5, 0.5, 0], ["Zn", "1d", 0.5, 0.5, 0.5]], "relaxed_in": "r²SCAN", "starting_structure": "a calculated one from the Open Quantum Materials Database"}, "ground_state": {"method": "r²SCAN", "program": "dft", "energy_above_hull_meV_per_atom": 0, "magnetic_order": "none"}, "notes_on_the_results": {"notes": ["At Y and Ru, a coarser mesh of k-points may change the gradient by up to a quarter, or by 0.04 × 10²¹ V/m² where it is small.", "The remaining notes are on the crystal's structure and ground state.", "Learned potentials relaxed some other structures of this formula and put them higher, and DFT didn't calculate them, so one may still be lower."]}, "run_times": {"this_property": ["r²SCAN single point with electric field gradients (4 atoms, 11,264 k-points): 16 s on 16 vCPUs (AMD EPYC).", "r²SCAN single point with electric field gradients (4 atoms, 4,624 k-points): 20 s on 4 vCPUs (AMD EPYC).", "Together these used 5.6 vCPU-minutes."]}}